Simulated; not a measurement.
{"formula": "C3H5N5O2", "space_group": "C2/c", "property": "refractive index and optical absorption", "method": {"name": "r²SCAN+rVV10 by independent particles, moved to HSE06's gap, without excitons, local fields, phonons or spin–orbit coupling", "program": "dft", "known_error": "In our tests on three crystals of molecules or rare-gas atoms the refractive index was 6 to 9% too high, partly because their relaxed cells are denser than the measured ones."}, "notes": ["Local fields, which are strong in a molecule or a molecular ion, would lower the index most along its bonds, and can halve the birefringence, though they hardly changed a carbonate's.", "The onsets rest on HSE06's gap, which is too narrow in such crystals, and leave out excitons, which lower a real edge and so take back much of that error, or reverse it. In our two tests, that gap lay 0.3 and 0.4 eV above the measured edge of absorption.", "Coordinates of k are in the reciprocal axes of the conventional cell.", "The remaining notes are on the crystal's structure and ground state.", "In a crystal of molecules, the gap in r²SCAN+rVV10 was typically 35 to 45% narrower than by G₀W₀ in our tests."], "structure": {"cell": {"a": 18.918, "b": 3.853, "c": 15.124, "beta": 92.86}, "sites": [["C", "8f", 0.0833, 0.2275, 0.445], ["C", "8f", 0.1461, 0.2106, 0.7212], ["C", "8f", 0.1839, 0.3383, 0.6413], ["H", "8f", 0.0146, 0.3907, 0.0957], ["H", "8f", 0.0297, 0.1383, 0.3296], ["H", "8f", 0.1596, 0.1949, 0.8488], ["H", "8f", 0.1883, 0.3802, 0.1434], ["H", "8f", 0.2373, 0.2309, 0.6437], ["O", "8f", 0.0945, 0.0228, 0.7168], ["O", "8f", 0.1791, 0.3218, 0.7943], ["N", "8f", 0.0316, 0.2923, 0.3837], ["N", "8f", 0.0887, 0.3668, 0.5262], ["N", "8f", 0.1403, 0.0222, 0.4311], ["N", "8f", 0.1503, 0.2367, 0.5579], ["N", "8f", 0.1819, 0.0341, 0.5033]], "relaxed_in": "r²SCAN+rVV10", "starting_structure": "a measured one from the Crystallography Open Database"}, "values": {"refractive_index_at_long_wavelengths": 1.68, "electronic_permittivity": 2.82, "refractive_index_at_589_nm": 1.71, "refractive_index_at_589_nm_by_polarisation": {"along b": 1.61, "at 28° from a": 1.68, "at 31° from c": 1.83}, "birefringence_at_long_wavelengths": 0.205, "birefringence_at_589_nm": 0.217, "abbe_number": 34, "onset_of_direct_absorption_at_1_per_μm_eV": 4.55, "onset_above_band_gap_eV": 0.0, "onset_of_direct_absorption_at_10_per_μm_eV": 4.57, "direct_absorption_at_589_nm_per_μm": 0, "efficiency_of_an_ideal_solar_cell_0.5_μm_thick_by_direct_absorption_percent": 0.0}, "ground_state": {"method": "r²SCAN+rVV10", "program": "dft", "energy_above_hull_meV_per_atom": 235, "magnetic_order": "none"}, "notes_on_the_results": {"notes": ["Every transition is moved up by 1.02 eV, which makes the least direct gap 4.55 eV, as in HSE06. That is also its band gap.", "The transition across r²SCAN+rVV10's least direct gap, at the zone-boundary point k = (1, 0, 0), is weak: its Kane energy 2|p|²/m is 0.34 eV, as a mean over polarisations. That is summed over the 2 transitions within about 0.03 eV of the lowest. The first transition at that point whose mean Kane energy is 1 eV or more lies 2.28 eV higher. But absorption is strong just above that gap, so the transition across the least direct gap doesn't describe the edge.", "Some polarisation reaches 1 per μm at 4.55 eV, and at 4.72 eV all of them do, a spread of 0.17 eV. The first polarisation lies at 35° from c and the last at 34° from a, 86° apart.", "Up to 12 eV, the mean ε₂, smoothed by 0.1 eV, has 6 peaks, of which the lowest in energy and the most prominent are 1.6 at 4.9 eV, 3.7 at 7.5 eV, 2.9 at 8.2 eV and 2.0 at 9.9 eV.", "The remaining notes are on the crystal's structure and ground state.", "Its volume ends 9% smaller and its cell's b ends 13% shorter than in the measured structure from which it began. The calculation leaves out thermal and zero-point expansion."]}, "run_times": {"this_property": ["HSE06 single point with band energies (60 atoms, 10 k-points, bands at 5 k-points): 41 s on 16 vCPUs (Intel Xeon).", "r²SCAN+rVV10 single point with independent-particle optics (60 atoms, 40 k-points, 246 bands, k·p interpolation between the k-points): 18 s on 16 vCPUs (AMD EPYC).", "r²SCAN+rVV10 single point with independent-particle optics (60 atoms, 40 k-points, 1 k-point for the optics, 89 empty bands): 16 s on 16 vCPUs (AMD EPYC).", "Together these used 20 vCPU-minutes."]}}